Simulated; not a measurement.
{"reaction": "[InMe]2 → 2 InMe", "what": "Splitting the dimer of methylindium, in the gas", "ligands": {"Me": "methyl"}, "about": "Each species is calculated as one uncharged molecule in vacuum, in its lowest form found, whatever its form in a real solid, liquid or vapour. Molecules are chosen to fill series, and some have never been made.", "series": ["Splitting the dimer of MMe, in the gas", "Splitting the dimer of InZ, in the gas"], "method": {"program": "The DFT code, in Gaussian basis sets, with all electrons and scalar relativity (X2C).", "structures": "Shapes, conformers and spins were searched with the learned potential OrbMol-v2. The lowest few of each spin were then relaxed in PBE0-D3(BJ), which also gave the harmonic vibrations. That used x2c-TZVPPall on C and H, and the energies' basis on other atoms.", "energies": "Single points on those structures, each with a search for lower electronic states, in x2c-TZVPPall (quadruple zeta from K on) with added diffuse functions, and with no counterpoise correction. Open shells are unrestricted, and so is a singlet where that lowers it. Each species has the spin that is lowest in ωB97M-V, which is the main method. ωB97M(2) is a double hybrid.", "CCSD(T)": "On restricted Hartree–Fock orbitals, in x2c-TZVPPall, plus MP2's change on going to x2c-QZVPPall with added diffuse functions. Hf to Hg instead have cc-pwCVTZ-PP and cc-pwCVQZ-PP, with core potentials. The valence is correlated, with any shells just under it, and the rest is frozen. It isn't extrapolated to a complete basis.", "thermal_terms": "An ideal gas at 1 bar, of rigid rotors with PBE0-D3(BJ)'s unscaled harmonic vibrations. The entropy of modes under about 100 cm⁻¹ is damped by Grimme's formula. Only one conformer counts, so entropies and free energies of floppy molecules are rough. All the methods share these terms, and the spin–orbit shift.", "charges_and_bond_orders": "Intrinsic charges and spin populations come from the DFT code's own form of intrinsic atomic orbitals, and bond orders are Wiberg–Mayer indices in similar orbitals.", "spin_orbit_coupling": "Its shift is that of self-consistent two-component PBE0, in a triple-zeta basis with spin–orbit core potentials on heavy atoms. A light degenerate radical has its first-order lowering instead, and a free F, Cl or Br atom has its hydride's shift plus that lowering (an atom's from the DFT code's built-in PBE atom)."}, "check_against_measurements": "On 20 measured enthalpies of splitting dimers (halides of Li, Na, K, Al, Ga, In, Sn and Fe, and Al2Me6), ωB97M-V is off by a mean of 5 kJ/mol (3.1%), and passes the marks that were set beforehand. Its changes between like molecules are 14% off, and 28 of the 28 clear ones have the right sign. The other methods' mean errors are PBE0-D3(BJ) 3.7%, r²SCAN-D4 3.7%, ωB97M(2) 2.9%, CCSD(T) 1.5% on 12. CCSD(T)'s leaves out 2 cases with a free Cu atom or opposed spins, withheld by a rule made after this check showed that such values can be far off.", "check_of_the_search": "Of 139 random reactions that were searched again, with 2.5 times the effort and other random starts, 0 of 263 species and 2 of 32 saddles came out over 4 kJ/mol lower. The largest fall in a barrier was 41 kJ/mol (13%). The reaction enthalpies moved by a mean of 0.1 kJ/mol (0.04%). That leaves out 1 whose repeat hadn't ended.", "products_less_reactants": {"enthalpy_at_298_K_kJ_per_mol": {"ωB97M-V": 24.2, "PBE0-D3(BJ)": 39.9, "r²SCAN-D4": 47.5, "ωB97M(2)": 26.4, "CCSD(T)": 26.7}, "agreement": "The 5 values agree on its sign. They span 23 kJ/mol, or 96% of ωB97M-V's.", "its_parts_kJ_per_mol": {"ωB97M-V electronic energy": 31.5, "spin–orbit shift": 0.3, "PBE0-D3(BJ) zero-point energy": -5.4, "heating to 298 K": -2.2}, "PBE0-D3(BJ)_entropy_at_298_K_J_per_mol_K": 118, "ωB97M-V_Gibbs_energy_at_1_bar_kJ_per_mol": {"298 K": -11, "500 K": -39, "700 K": -68}, "D3(BJ)_dispersion's_part_of_PBE0's_value_kJ_per_mol": 4.2}, "ceilings_on_the_rate": {"method": "A rough ceiling, as no path was searched: the equilibrium constant, times the rate at which the two products would rejoin if every collision of hard spheres 5 Å across did so, and at most kT/h. A barrier to rejoining, a change of spin or the need to line up makes the real rate lower, perhaps by powers of ten. It's the forward rate alone, in the high-pressure limit, so a small molecule at a reactor's pressure can be far slower, and a surface far faster. The rates aren't checked against measurements, and an error of 10 kJ/mol changes one 8-fold at 300 °C. The methods share their entropies, whose error can be tenfold too, and isn't in the spread.", "200 °C": {"log10_of_the_rate_per_s": {"ωB97M-V": 13.0, "PBE0-D3(BJ)": 11.6, "r²SCAN-D4": 10.7, "ωB97M(2)": 13.0, "CCSD(T)": 13.0}, "spread_across_methods_in_powers_of_ten": 2.3, "at the cap that kT/h sets": ["ωB97M-V", "ωB97M(2)", "CCSD(T)"]}, "300 °C": {"log10_of_the_rate_per_s": {"ωB97M-V": 13.1, "PBE0-D3(BJ)": 12.4, "r²SCAN-D4": 11.8, "ωB97M(2)": 13.1, "CCSD(T)": 13.1}, "spread_across_methods_in_powers_of_ten": 1.3, "at the cap that kT/h sets": ["ωB97M-V", "ωB97M(2)", "CCSD(T)"]}, "400 °C": {"log10_of_the_rate_per_s": {"ωB97M-V": 13.1, "PBE0-D3(BJ)": 13.1, "r²SCAN-D4": 12.5, "ωB97M(2)": 13.1, "CCSD(T)": 13.1}, "spread_across_methods_in_powers_of_ten": 0.7, "at the cap that kT/h sets": ["ωB97M-V", "ωB97M(2)", "CCSD(T)"]}}, "species": [{"species": "[InMe]2", "name": "methylindium dimer", "formula": "C2H6In2", "spin": "singlet", "starts_relaxed": {"by the learned potential": 48, "by DFT, until clearly higher": 3}, "in_PBE0-D3(BJ)": {"bonds_to_the_centre": [{"ligand": "Me", "count": 2, "distances_Å": {"In–C": 2.208}, "bond_order": 0.87, "relaxed_force_constant_N_per_m": 151, "ligand's_intrinsic_charge_e": -0.35}], "distance_between_the_centres_Å": 3.0, "bond_order_between_the_centres": 1.12, "centre's_charge_e": {"intrinsic": 0.35, "Bader": 0.45}, "dipole_moment_D": 0.0, "highest_filled_level_eV": -4.95, "orbital_gap_eV": 2.7, "zero_point_energy_kJ_per_mol": 180.3, "entropy_at_298_K_J_per_mol_K": 400, "strongest_harmonic_infrared_bands_[cm⁻¹,km/mol]": [[449, 148], [1434, 39], [3031, 52], [3121, 28], [3132, 25]], "atoms_Å": "In 0.000 0.000 0.000; C 2.025 0.879 -0.065; H 2.547 0.720 0.880; H 1.965 1.954 -0.255; H 2.611 0.426 -0.869; In -1.845 0.133 -2.362; C -3.875 -0.732 -2.291; H -4.394 -0.584 -3.239; H -3.823 -1.804 -2.084; H -4.460 -0.262 -1.495"}}, {"species": "InMe", "name": "methylindium", "formula": "CH3In", "spin": "singlet", "spins_tried": ["singlet", "triplet"], "starts_relaxed": {"by the learned potential": 22, "by DFT, until clearly higher": 6}, "in_PBE0-D3(BJ)": {"bonds_to_the_centre": [{"ligand": "Me", "count": 1, "distances_Å": {"In–C": 2.235}, "bond_order": 0.88, "relaxed_force_constant_N_per_m": 143, "ligand's_intrinsic_charge_e": -0.41}], "centre's_charge_e": {"intrinsic": 0.41, "Bader": 0.51}, "dipole_moment_D": 0.14, "highest_filled_level_eV": -5.41, "orbital_gap_eV": 3.95, "zero_point_energy_kJ_per_mol": 87.4, "entropy_at_298_K_J_per_mol_K": 259, "strongest_harmonic_infrared_bands_[cm⁻¹,km/mol]": [[432, 78], [1144, 7], [1430, 19], [3010, 31], [3101, 51]], "atoms_Å": "In 0.000 0.000 0.000; C 1.268 -0.954 -1.574; H 0.942 -0.659 -2.577; H 2.318 -0.664 -1.466; H 1.216 -2.047 -1.515"}}], "notes_on_the_results": {"remarks": ["The dimer is held by a bond between its centres, with no bridge."]}, "run_times": ["search over shapes, conformers and spins, with the learned potential OrbMol-v2, 2 runs (5 to 10 atoms): 17 to 57 s each on 4 vCPUs (AMD EPYC).", "PBE0-D3(BJ) relaxations and vibrations, in the DFT code, 2 runs (5 to 10 atoms): 133 to 394 s each on 4 vCPUs (AMD EPYC).", "single points in four functionals, with PBE0's charges and bond orders, in the DFT code, 2 runs (5 to 10 atoms): 56 to 268 s each on 4 vCPUs (AMD EPYC).", "PBE0 single points without and with spin–orbit coupling, in the DFT code, 2 runs (5 to 10 atoms): 9 to 13 s each on 4 vCPUs (AMD EPYC).", "CCSD(T) in a triple-zeta basis, and MP2 in a quadruple-zeta one, in the DFT code (10 atoms): 55 s on 16 vCPUs (AMD EPYC).", "CCSD(T) in a triple-zeta basis, and MP2 in a quadruple-zeta one, in the DFT code (5 atoms): 11 s on 8 vCPUs (AMD EPYC)."]}